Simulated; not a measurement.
{"series": "on α-cristobalite SiO₂(101) with 4.9 single silanols per nm²: first a precursor of Al binds at O–H and loses H as H₂; and in this step H₂O replaces the grafted group's H with OH, releasing H₂", "what_changes": "the rest of the precursor", "about": "These values are gathered from the members' own records, and the series may have further members that aren't given here. A pair of members is compared in the methods that have both. The methods disagree on it if two put it in opposite orders, each by more than any stated margin, and it's otherwise too close to tell if one is within that margin. Signs are counted likewise. A percentage is null where the mean size is within the margin. Agreement between methods doesn't show that they're right.", "quantities": [{"quantity": "the barrier from the lowest earlier minimum on the surface to the saddle, in eV", "methods_and_checks": ["Plane-wave PAW DFT on slabs in VASP 6.6.1, with no zero-point terms. A learned potential proposed the structures, r²SCAN+rVV10 converged them, and any other method is a single point on those. This sort of step missed our check against measurements. Against 4 measured apparent activation energies, of silanes with silica's OH and of water with Al–CH₃, with zero-point terms added, r²SCAN+rVV10 was off by 0.27 eV on average (31% of their mean size), and too low in 2. On the same structures the error was 0.26 eV (30%) in HSE06-D3(BJ), 0.28 eV (33%) in rev-vdW-DF2, 0.48 eV (56%) in RPBE. Of 5 differences over 0.3 eV between those cases, r²SCAN+rVV10 had the right sign in 3, and was off by 0.45 eV (55%) on average. One reference was measured in supercritical CO₂, and one is our slope through two measured rates. No barrier of a metal precursor, or on a nitride, was checked. As a rough test of energies, one molecule's ligand exchanges in r²SCAN+rVV10 released this share of a whole cycle's measured heat, which includes the film's condensation: 72% for Al₂O₃. These checks, and any counts of repeated searches, are from calculations in our DFT code, another code. On our DFT code's structures for 81 cases, VASP's barriers and energies differed from that code's by a mean 0.016 eV in r²SCAN+rVV10 (1.4% of their mean size), by 0.009 eV or less in HSE06-D3(BJ) and RPBE (under 1%), and by 0.031 eV in rev-vdW-DF2 (3%). In the 38 quickest of 64 cases that were repeated whole, r²SCAN+rVV10's values differed by a median 0.013 eV (1%). But three of those searches ended with another path or site, and had values up to fourfold, or 1.5 eV, apart. RPBE has no dispersion term, so can put a state that dispersion binds, as it does a large adsorbed molecule, far too high. The methods' agreement is therefore also counted without it."], "members": [{"member": "AlH₃(NEtMe₂)", "r²SCAN+rVV10": 0.47, "HSE06-D3(BJ)": 0.65, "rev-vdW-DF2": 0.52, "RPBE": 0.79}, {"member": "AlH₃(NMe₃)", "note": "Its own record lists a doubt.", "r²SCAN+rVV10": 0.45, "HSE06-D3(BJ)": 0.63, "rev-vdW-DF2": 0.53, "RPBE": 0.72}], "agreement": {"margin": 0.03, "all methods but RPBE": {"on_each_member's_sign": {"agree": 2, "disagree": 0}, "on_each_pair's_order": {"agree": 0, "disagree": 0, "too_close_to_tell": 1}}, "all methods": {"on_each_member's_sign": {"agree": 2, "disagree": 0}, "on_each_pair's_order": {"agree": 0, "disagree": 0, "too_close_to_tell": 1}}, "HSE06-D3(BJ) against r²SCAN+rVV10": {"on_each_member's_sign": {"agree": 2, "disagree": 0}, "on_each_pair's_order": {"agree": 0, "disagree": 0, "too_close_to_tell": 1}, "mean_difference": 0.18, "mean_absolute_difference_as_percent_of_the_mean_size": 39.1, "mean_absolute_difference_in_changes_between_members_as_percent_of_their_mean_size": null}, "rev-vdW-DF2 against r²SCAN+rVV10": {"on_each_member's_sign": {"agree": 2, "disagree": 0}, "on_each_pair's_order": {"agree": 0, "disagree": 0, "too_close_to_tell": 1}, "mean_difference": 0.065, "mean_absolute_difference_as_percent_of_the_mean_size": 14.1, "mean_absolute_difference_in_changes_between_members_as_percent_of_their_mean_size": null}, "RPBE against r²SCAN+rVV10": {"on_each_member's_sign": {"agree": 2, "disagree": 0}, "on_each_pair's_order": {"agree": 0, "disagree": 0, "too_close_to_tell": 1}, "mean_difference": 0.295, "mean_absolute_difference_as_percent_of_the_mean_size": 64.1, "mean_absolute_difference_in_changes_between_members_as_percent_of_their_mean_size": null}}}, {"quantity": "the largest rise on the whole way from the reactants to the products, any desorption included, in eV", "methods_and_checks": ["Plane-wave PAW DFT on slabs in VASP 6.6.1, with no zero-point terms. A learned potential proposed the structures, r²SCAN+rVV10 converged them, and any other method is a single point on those. This sort of step missed our check against measurements. Against 4 measured apparent activation energies, of silanes with silica's OH and of water with Al–CH₃, with zero-point terms added, r²SCAN+rVV10 was off by 0.27 eV on average (31% of their mean size), and too low in 2. On the same structures the error was 0.26 eV (30%) in HSE06-D3(BJ), 0.28 eV (33%) in rev-vdW-DF2, 0.48 eV (56%) in RPBE. Of 5 differences over 0.3 eV between those cases, r²SCAN+rVV10 had the right sign in 3, and was off by 0.45 eV (55%) on average. One reference was measured in supercritical CO₂, and one is our slope through two measured rates. No barrier of a metal precursor, or on a nitride, was checked. As a rough test of energies, one molecule's ligand exchanges in r²SCAN+rVV10 released this share of a whole cycle's measured heat, which includes the film's condensation: 72% for Al₂O₃. These checks, and any counts of repeated searches, are from calculations in our DFT code, another code. On our DFT code's structures for 81 cases, VASP's barriers and energies differed from that code's by a mean 0.016 eV in r²SCAN+rVV10 (1.4% of their mean size), by 0.009 eV or less in HSE06-D3(BJ) and RPBE (under 1%), and by 0.031 eV in rev-vdW-DF2 (3%). In the 38 quickest of 64 cases that were repeated whole, r²SCAN+rVV10's values differed by a median 0.013 eV (1%). But three of those searches ended with another path or site, and had values up to fourfold, or 1.5 eV, apart. RPBE has no dispersion term, so can put a state that dispersion binds, as it does a large adsorbed molecule, far too high. The methods' agreement is therefore also counted without it."], "members": [{"member": "AlH₃(NEtMe₂)", "r²SCAN+rVV10": 0.47, "HSE06-D3(BJ)": 0.65, "rev-vdW-DF2": 0.52, "RPBE": 0.79}, {"member": "AlH₃(NMe₃)", "note": "Its own record lists a doubt.", "r²SCAN+rVV10": 0.45, "HSE06-D3(BJ)": 0.63, "rev-vdW-DF2": 0.53, "RPBE": 0.72}], "agreement": {"margin": 0.03, "all methods but RPBE": {"on_each_member's_sign": {"agree": 2, "disagree": 0}, "on_each_pair's_order": {"agree": 0, "disagree": 0, "too_close_to_tell": 1}}, "all methods": {"on_each_member's_sign": {"agree": 2, "disagree": 0}, "on_each_pair's_order": {"agree": 0, "disagree": 0, "too_close_to_tell": 1}}, "HSE06-D3(BJ) against r²SCAN+rVV10": {"on_each_member's_sign": {"agree": 2, "disagree": 0}, "on_each_pair's_order": {"agree": 0, "disagree": 0, "too_close_to_tell": 1}, "mean_difference": 0.18, "mean_absolute_difference_as_percent_of_the_mean_size": 39.1, "mean_absolute_difference_in_changes_between_members_as_percent_of_their_mean_size": null}, "rev-vdW-DF2 against r²SCAN+rVV10": {"on_each_member's_sign": {"agree": 2, "disagree": 0}, "on_each_pair's_order": {"agree": 0, "disagree": 0, "too_close_to_tell": 1}, "mean_difference": 0.065, "mean_absolute_difference_as_percent_of_the_mean_size": 14.1, "mean_absolute_difference_in_changes_between_members_as_percent_of_their_mean_size": null}, "RPBE against r²SCAN+rVV10": {"on_each_member's_sign": {"agree": 2, "disagree": 0}, "on_each_pair's_order": {"agree": 0, "disagree": 0, "too_close_to_tell": 1}, "mean_difference": 0.295, "mean_absolute_difference_as_percent_of_the_mean_size": 64.1, "mean_absolute_difference_in_changes_between_members_as_percent_of_their_mean_size": null}}}, {"quantity": "the saddle's energy from the gas, in eV", "methods_and_checks": ["Plane-wave PAW DFT on slabs in VASP 6.6.1, with no zero-point terms. A learned potential proposed the structures, r²SCAN+rVV10 converged them, and any other method is a single point on those. This sort of step missed our check against measurements. Against 4 measured apparent activation energies, of silanes with silica's OH and of water with Al–CH₃, with zero-point terms added, r²SCAN+rVV10 was off by 0.27 eV on average (31% of their mean size), and too low in 2. On the same structures the error was 0.26 eV (30%) in HSE06-D3(BJ), 0.28 eV (33%) in rev-vdW-DF2, 0.48 eV (56%) in RPBE. Of 5 differences over 0.3 eV between those cases, r²SCAN+rVV10 had the right sign in 3, and was off by 0.45 eV (55%) on average. One reference was measured in supercritical CO₂, and one is our slope through two measured rates. No barrier of a metal precursor, or on a nitride, was checked. As a rough test of energies, one molecule's ligand exchanges in r²SCAN+rVV10 released this share of a whole cycle's measured heat, which includes the film's condensation: 72% for Al₂O₃. These checks, and any counts of repeated searches, are from calculations in our DFT code, another code. On our DFT code's structures for 81 cases, VASP's barriers and energies differed from that code's by a mean 0.016 eV in r²SCAN+rVV10 (1.4% of their mean size), by 0.009 eV or less in HSE06-D3(BJ) and RPBE (under 1%), and by 0.031 eV in rev-vdW-DF2 (3%). In the 38 quickest of 64 cases that were repeated whole, r²SCAN+rVV10's values differed by a median 0.013 eV (1%). But three of those searches ended with another path or site, and had values up to fourfold, or 1.5 eV, apart. RPBE has no dispersion term, so can put a state that dispersion binds, as it does a large adsorbed molecule, far too high. The methods' agreement is therefore also counted without it."], "members": [{"member": "AlH₃(NEtMe₂)", "r²SCAN+rVV10": -0.3, "HSE06-D3(BJ)": -0.09, "rev-vdW-DF2": -0.19, "RPBE": 0.4}, {"member": "AlH₃(NMe₃)", "note": "Its own record lists a doubt.", "r²SCAN+rVV10": -0.34, "HSE06-D3(BJ)": -0.13, "rev-vdW-DF2": -0.21, "RPBE": 0.32}], "agreement": {"margin": 0.03, "all methods but RPBE": {"on_each_member's_sign": {"agree": 2, "disagree": 0}, "on_each_pair's_order": {"agree": 0, "disagree": 0, "too_close_to_tell": 1}}, "all methods": {"on_each_member's_sign": {"agree": 0, "disagree": 2}, "on_each_pair's_order": {"agree": 0, "disagree": 0, "too_close_to_tell": 1}}, "HSE06-D3(BJ) against r²SCAN+rVV10": {"on_each_member's_sign": {"agree": 2, "disagree": 0}, "on_each_pair's_order": {"agree": 1, "disagree": 0}, "mean_difference": 0.21, "mean_absolute_difference_as_percent_of_the_mean_size": 65.6, "mean_absolute_difference_in_changes_between_members_as_percent_of_their_mean_size": 0.0}, "rev-vdW-DF2 against r²SCAN+rVV10": {"on_each_member's_sign": {"agree": 2, "disagree": 0}, "on_each_pair's_order": {"agree": 0, "disagree": 0, "too_close_to_tell": 1}, "mean_difference": 0.12, "mean_absolute_difference_as_percent_of_the_mean_size": 37.5, "mean_absolute_difference_in_changes_between_members_as_percent_of_their_mean_size": 50.0}, "RPBE against r²SCAN+rVV10": {"on_each_member's_sign": {"agree": 0, "disagree": 2}, "on_each_pair's_order": {"agree": 1, "disagree": 0}, "mean_difference": 0.68, "mean_absolute_difference_as_percent_of_the_mean_size": 212.5, "mean_absolute_difference_in_changes_between_members_as_percent_of_their_mean_size": 100.0}}}, {"quantity": "the adsorption energy, in eV", "methods_and_checks": ["Plane-wave PAW DFT on slabs in VASP 6.6.1, with no zero-point terms. A learned potential proposed the structures, r²SCAN+rVV10 converged them, and any other method is a single point on those. This sort of step missed our check against measurements. Against 4 measured apparent activation energies, of silanes with silica's OH and of water with Al–CH₃, with zero-point terms added, r²SCAN+rVV10 was off by 0.27 eV on average (31% of their mean size), and too low in 2. On the same structures the error was 0.26 eV (30%) in HSE06-D3(BJ), 0.28 eV (33%) in rev-vdW-DF2, 0.48 eV (56%) in RPBE. Of 5 differences over 0.3 eV between those cases, r²SCAN+rVV10 had the right sign in 3, and was off by 0.45 eV (55%) on average. One reference was measured in supercritical CO₂, and one is our slope through two measured rates. No barrier of a metal precursor, or on a nitride, was checked. As a rough test of energies, one molecule's ligand exchanges in r²SCAN+rVV10 released this share of a whole cycle's measured heat, which includes the film's condensation: 72% for Al₂O₃. These checks, and any counts of repeated searches, are from calculations in our DFT code, another code. On our DFT code's structures for 81 cases, VASP's barriers and energies differed from that code's by a mean 0.016 eV in r²SCAN+rVV10 (1.4% of their mean size), by 0.009 eV or less in HSE06-D3(BJ) and RPBE (under 1%), and by 0.031 eV in rev-vdW-DF2 (3%). In the 38 quickest of 64 cases that were repeated whole, r²SCAN+rVV10's values differed by a median 0.013 eV (1%). But three of those searches ended with another path or site, and had values up to fourfold, or 1.5 eV, apart. RPBE has no dispersion term, so can put a state that dispersion binds, as it does a large adsorbed molecule, far too high. The methods' agreement is therefore also counted without it."], "members": [{"member": "AlH₃(NEtMe₂)", "r²SCAN+rVV10": -0.76, "HSE06-D3(BJ)": -0.74, "rev-vdW-DF2": -0.71, "RPBE": -0.39}, {"member": "AlH₃(NMe₃)", "note": "Its own record lists a doubt.", "r²SCAN+rVV10": -0.79, "HSE06-D3(BJ)": -0.76, "rev-vdW-DF2": -0.75, "RPBE": -0.4}], "agreement": {"margin": 0.03, "all methods but RPBE": {"on_each_member's_sign": {"agree": 2, "disagree": 0}, "on_each_pair's_order": {"agree": 0, "disagree": 0, "too_close_to_tell": 1}}, "all methods": {"on_each_member's_sign": {"agree": 2, "disagree": 0}, "on_each_pair's_order": {"agree": 0, "disagree": 0, "too_close_to_tell": 1}}, "HSE06-D3(BJ) against r²SCAN+rVV10": {"on_each_member's_sign": {"agree": 2, "disagree": 0}, "on_each_pair's_order": {"agree": 0, "disagree": 0, "too_close_to_tell": 1}, "mean_difference": 0.025, "mean_absolute_difference_as_percent_of_the_mean_size": 3.2, "mean_absolute_difference_in_changes_between_members_as_percent_of_their_mean_size": 33.3}, "rev-vdW-DF2 against r²SCAN+rVV10": {"on_each_member's_sign": {"agree": 2, "disagree": 0}, "on_each_pair's_order": {"agree": 0, "disagree": 0, "too_close_to_tell": 1}, "mean_difference": 0.045, "mean_absolute_difference_as_percent_of_the_mean_size": 5.8, "mean_absolute_difference_in_changes_between_members_as_percent_of_their_mean_size": 33.3}, "RPBE against r²SCAN+rVV10": {"on_each_member's_sign": {"agree": 2, "disagree": 0}, "on_each_pair's_order": {"agree": 0, "disagree": 0, "too_close_to_tell": 1}, "mean_difference": 0.38, "mean_absolute_difference_as_percent_of_the_mean_size": 49.0, "mean_absolute_difference_in_changes_between_members_as_percent_of_their_mean_size": 66.7}}}, {"quantity": "the reaction energy, in eV", "methods_and_checks": ["Plane-wave PAW DFT on slabs in VASP 6.6.1, with no zero-point terms. A learned potential proposed the structures, r²SCAN+rVV10 converged them, and any other method is a single point on those. This sort of step missed our check against measurements. Against 4 measured apparent activation energies, of silanes with silica's OH and of water with Al–CH₃, with zero-point terms added, r²SCAN+rVV10 was off by 0.27 eV on average (31% of their mean size), and too low in 2. On the same structures the error was 0.26 eV (30%) in HSE06-D3(BJ), 0.28 eV (33%) in rev-vdW-DF2, 0.48 eV (56%) in RPBE. Of 5 differences over 0.3 eV between those cases, r²SCAN+rVV10 had the right sign in 3, and was off by 0.45 eV (55%) on average. One reference was measured in supercritical CO₂, and one is our slope through two measured rates. No barrier of a metal precursor, or on a nitride, was checked. As a rough test of energies, one molecule's ligand exchanges in r²SCAN+rVV10 released this share of a whole cycle's measured heat, which includes the film's condensation: 72% for Al₂O₃. These checks, and any counts of repeated searches, are from calculations in our DFT code, another code. On our DFT code's structures for 81 cases, VASP's barriers and energies differed from that code's by a mean 0.016 eV in r²SCAN+rVV10 (1.4% of their mean size), by 0.009 eV or less in HSE06-D3(BJ) and RPBE (under 1%), and by 0.031 eV in rev-vdW-DF2 (3%). In the 38 quickest of 64 cases that were repeated whole, r²SCAN+rVV10's values differed by a median 0.013 eV (1%). But three of those searches ended with another path or site, and had values up to fourfold, or 1.5 eV, apart. RPBE has no dispersion term, so can put a state that dispersion binds, as it does a large adsorbed molecule, far too high. The methods' agreement is therefore also counted without it."], "members": [{"member": "AlH₃(NEtMe₂)", "r²SCAN+rVV10": -1.64, "HSE06-D3(BJ)": -1.42, "rev-vdW-DF2": -1.53, "RPBE": -1.23}, {"member": "AlH₃(NMe₃)", "note": "Its own record lists a doubt.", "r²SCAN+rVV10": -1.59, "HSE06-D3(BJ)": -1.38, "rev-vdW-DF2": -1.49, "RPBE": -1.2}], "agreement": {"margin": 0.03, "all methods but RPBE": {"on_each_member's_sign": {"agree": 2, "disagree": 0}, "on_each_pair's_order": {"agree": 1, "disagree": 0}}, "all methods": {"on_each_member's_sign": {"agree": 2, "disagree": 0}, "on_each_pair's_order": {"agree": 0, "disagree": 0, "too_close_to_tell": 1}}, "HSE06-D3(BJ) against r²SCAN+rVV10": {"on_each_member's_sign": {"agree": 2, "disagree": 0}, "on_each_pair's_order": {"agree": 1, "disagree": 0}, "mean_difference": 0.215, "mean_absolute_difference_as_percent_of_the_mean_size": 13.3, "mean_absolute_difference_in_changes_between_members_as_percent_of_their_mean_size": 20.0}, "rev-vdW-DF2 against r²SCAN+rVV10": {"on_each_member's_sign": {"agree": 2, "disagree": 0}, "on_each_pair's_order": {"agree": 1, "disagree": 0}, "mean_difference": 0.105, "mean_absolute_difference_as_percent_of_the_mean_size": 6.5, "mean_absolute_difference_in_changes_between_members_as_percent_of_their_mean_size": 20.0}, "RPBE against r²SCAN+rVV10": {"on_each_member's_sign": {"agree": 2, "disagree": 0}, "on_each_pair's_order": {"agree": 0, "disagree": 0, "too_close_to_tell": 1}, "mean_difference": 0.4, "mean_absolute_difference_as_percent_of_the_mean_size": 24.8, "mean_absolute_difference_in_changes_between_members_as_percent_of_their_mean_size": 40.0}}}]}